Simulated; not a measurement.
{"formula": "Sc3FeC4", "space_group": "Immm", "property": "surface energy and work function", "of": {"face": "(1 0 1)", "termination": "half a plane of Sc, with Sc at 0.62 Å and 2 C at 1.24 Å beneath it as cut"}, "method": {"name": "r²SCAN on a slab", "program": "dft", "known_error": "In our r²SCAN tests on four faces of Fe and Ni, work functions were 0.25 to 1.0 eV too low, and Fe's mean surface energy matched measurement; other magnets' are untested."}, "notes": ["Those differ slightly, which adds to the error of any difference between the runs, and can by itself fail a check.", "The slab was started in the crystal's magnetic order, and no other was tried at the face.", "The surface stress is rough: in our test on one face of a metal, it went from 0.8 to 1.9 N/m with the mesh and the thickness.", "The moments are sizes, for each element's outermost atoms, however deep those lie. Each is within a sphere whose radius is about 0.4 of its atom's shortest bond, so a change in that bond at the face changes the value by that alone.", "The cut leaves half of one plane on each side, and a face that ends in a whole plane can have very different values.", "The slab is bare and stoichiometric. A learned potential (PET-OMat) chose its cut and starting positions, from which r²SCAN relaxed it. A reconstruction may have been missed, and no other thickness was tried.", "The remaining notes are on the crystal's structure and ground state.", "r²SCAN can give a metal moments that are too large, or that the real one lacks, and can choose the wrong order."], "caution": "The crystal's structure or ground state is in some doubt; see the notes after the results.", "values": {"surface_energy_J_per_m2": 2.24, "work_function_eV": 3.05, "tensile_surface_stress_averaged_over_directions_N_per_m": 1.2, "outer_atoms_move_out_from_slab_middle_A": {"Sc": -0.15}, "moment_within_spheres_of_topmost_atoms_μB": {"Fe": 2.19}, "their_moment_within_spheres_in_the_crystal_μB": {"Fe": {"least": 1.54, "greatest": 2.26}}}, "structure": {"cell": {"a": 3.429, "b": 4.368, "c": 11.973}, "sites": [["Sc", "2a", 0, 0, 0], ["Sc", "4j", 0.5, 0, 0.3114], ["Fe", "2c", 0.5, 0.5, 0], ["C", "8l", 0, 0.334, 0.3758]], "relaxed_in": "r²SCAN", "starting_structure": "a measured one from the Crystallography Open Database", "slab": {"atoms": 64, "thickness_A": 13.2, "surface_cell": {"a": 6.6, "b": 8.74, "gamma": 70.7}}}, "ground_state": {"method": "r²SCAN", "program": "dft", "energy_above_hull_meV_per_atom": 0, "magnetic_order": "ferrimagnetic"}, "notes_on_the_results": {"notes": ["The cut breaks 29.4 Sc–C (2.37 to 2.39 Å), 25.7 Sc–Sc (3.13 to 3.43 Å) and 14.7 Sc–Fe (2.77 to 2.84 Å) bonds per nm², for the two new faces together.", "Another cut of this face gives 2.21 J/m², as the mean of its two sides.", "The remaining notes are on the crystal's structure and ground state.", "In its magnetic order, a distortion shifts atoms by up to 0.02 Å, which is averaged out in the structure that is given."]}, "run_times": {"this_property": ["The learned potential PET-OMat, first guess at the structure, which DFT may not use (16 atoms): 11 s on 4 vCPUs (AMD EPYC).", "The learned potential PET-OMat, screening and relaxations of candidate slabs, 4 runs: from 20 s (at most 96 atoms) to 5.1 min (at most 96 atoms, 13 faces) on 16 vCPUs, summing to 8.8 min.", "r²SCAN relaxation in a fixed cell, 3 runs (spin-polarised, cell with vacuum): from 74 s (32 atoms, 55 k-points, 5 steps) to 8.8 min (112 atoms, 15 k-points, 6 steps) on 16 vCPUs (AMD EPYC), summing to 15 min.", "r²SCAN single point, 6 runs (spin-polarised): from 88 s (16 atoms, 1,232 k-points) to 9.2 min (112 atoms, 35 k-points, cell with vacuum) on 16 vCPUs (AMD EPYC), summing to 22 min.", "r²SCAN relaxation in a fixed cell (64 atoms, 30 k-points, spin-polarised, cell with vacuum, 9 steps): 75 min on 16 vCPUs (AMD EPYC).", "r²SCAN single point (64 atoms, 63 k-points, spin-polarised, cell with vacuum): 64 min on 16 vCPUs (AMD EPYC).", "Together these used 49 vCPU-hours.", "These runs were for 4 cuts of its faces together."]}}